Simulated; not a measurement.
{"formula": "NbNi3", "space_group": "Pmmn", "property": "plasma frequency and Fermi velocity", "method": {"name": "r²SCAN", "program": "The DFT code and BoltzTraP2 26.3.1", "known_error": "In our tests on 28 metals, its plasma frequencies missed the measured ones by 13% in the median and were mostly too high, most of all in the magnets Fe and FeSn, at 1.7 and 2.6 times the measured."}, "notes": ["BoltzTraP2 interpolated the bands from 330 irreducible k-points. The sums over the Fermi surface are at 300 K, without spin–orbit coupling. The plasma frequency is Drude's, unscreened. All electrons are taken to have one mean free path λ, which isn't calculated. Correlations that make electrons heavier are left out."], "structure": {"origin_choice": 2, "cell": {"a": 4.214, "b": 5.065, "c": 4.513}, "sites": [["Nb", "2a", 0.25, 0.25, 0.1507], ["Ni", "2b", 0.25, 0.75, 0.1837], ["Ni", "4e", 0.25, 0.001, 0.6584]], "relaxed_in": "r²SCAN", "starting_structure": "a measured one from the Crystallography Open Database"}, "values": {"plasma_frequency_eV": 3.45, "rms_fermi_velocity_1e5_m_per_s": 2.93, "resistivity_times_mean_free_path_1e-16_ohm_m2": 13.6, "lowest_plasma_frequency_eV": 2.72, "highest_plasma_frequency_eV": 3.84, "resistivity_times_mean_free_path_along_best_axis_1e-16_ohm_m2": 10.5, "resistivity_times_mean_free_path_along_worst_axis_1e-16_ohm_m2": 22.7}, "ground_state": {"method": "r²SCAN", "program": "dft", "energy_above_hull_meV_per_atom": 0, "magnetic_order": "none"}, "notes_on_the_results": {"notes": ["The plasma frequency is 3.84 eV along b, 3.67 along a and 2.72 along c, with a root mean square of 3.45.", "The resistivity times λ is 10.5 × 10⁻¹⁶ Ω m² along b, 12.4 along a and 22.7 along c, with a harmonic mean of 13.6."]}, "run_times": {"this_property": ["r²SCAN single point with band energies (8 atoms, 490 k-points, bands at 144 k-points): 19 s on 4 vCPUs (AMD EPYC).", "r²SCAN single point with band energies, 2 runs (8 atoms, 490 k-points): 15 s (bands at 320 k-points) and 16 s (bands at 330 k-points) on 16 vCPUs.", "BoltzTraP2, band interpolation and Boltzmann transport, 2 runs (8 atoms, 6 bands): 4 s (144 irreducible k-points) and 5 s (330 irreducible k-points) on 4 vCPUs (AMD EPYC).", "Together these used 10 vCPU-minutes."]}}